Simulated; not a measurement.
{"defect": "Zn in place of Si", "place": "5.7 Å into the amorphous SiO₂ from interface 2, amorphous InGaZnO₄ over amorphous SiO₂", "stack": "amorphous SiO₂ on amorphous InGaZnO₄", "series": ["Zn on the Si site of amorphous SiO₂ in a stack of amorphous SiO₂ on amorphous InGaZnO₄, by its depth at interface 2, amorphous InGaZnO₄ over amorphous SiO₂"], "model": "The clean cell has 245 atoms and is 11.0 × 11.0 Å in the plane. It repeats 14 Å of amorphous InGaZnO₄ and 12 Å of amorphous SiO₂, with no vacuum. The periodic stack has 14 Å of amorphous InGaZnO₄ and 12 Å of amorphous SiO₂, with two abrupt interfaces and no hydrogen. Both glasses were melted and quenched together, with walls to keep their cations from mixing, on the learned potential NEP89, and then annealed on the learned potential PET-MAD, while a restraint kept the layers from polarising along the normal. This one was chosen from 8 that r²SCAN relaxed, by their energies, gaps, built-in fields and odd coordinations. r²SCAN aged it by keeping whichever of 644 local disturbances lowered it, and relaxed its atoms and its period at a fixed area. The disorder of so small a cell leaves a built-in field of about 0.6 V/nm in the amorphous SiO₂, in r²SCAN. It is one model of many possible local structures.", "method": "Plane-wave PAW DFT in our DFT code, with waves that fade out about a cutoff of 510 eV and end at 561, the one k-point (¼, ¼, ¼) and 0.01 eV of Gaussian smearing. The meta-GGA r²SCAN and the screened hybrid HSE06 each relaxed all the atoms, at a fixed lattice. The learned potential PET-MAD, which knows no charge, relaxed 48 starts near this site and proposed 21 forms. Rough neutral single points, and then the relaxed states' orbitals, suggested which charges could be stable with the Fermi level between about -0.8 and 4.2 eV on HSE06's scale below. No charge past ±4 was tried, nor past ±2 in a cell that differs from the clean one only by an O atom or an added H. r²SCAN relaxed the likeliest forms, and some that were built by rule, with the charge +4, +2, +1, 0, −1 or −2. In each charge that it held, it also relaxed any new form among the lowest two that another learned potential found from those forms and 32 or more distortions. That search had two rounds, whose starts and forms are counted together, repeats included. The second had more and other distortions, and handed up to twice as many forms to r²SCAN. HSE06 relaxed the lowest of them and further starts, with the charge 0, −1 or −2. Each charge's lowest state was then solved again, in every functional, with a free spin and a search for lower electronic states. A charge counts only if it stays at the defect. Its periodic images are removed by this study's own solution of Komsa and Pasquarello's model, with a Gaussian charge and a fitted dipole between layers of calculated permittivity, lined up at the far atoms. As a check, HSE06 relaxed each state again in a cell of twice the area, without that search. A layer's band edges are calculated apart, in the same functional on a k-mesh, and lined up by the potential at its inner atoms. They are the bulk material's, and lack a thin layer's confinement, though a monolayer's are those of the lone sheet. A crystal's have r²SCAN's shift from spin–orbit coupling, which nothing else has, and a glass's lie in the tails of its bands. No energy has vibrations or temperature.", "known_errors": "Against 10 measured levels of dangling bonds at Si and SiC under SiO₂, HSE06 was 0.58 eV off on average (28% of the gap). That failed our check, as it did no better between like cases than predicting no change. On Si its +1/0 levels were on average 0.31 eV too low (28%), and its 0/−1 levels 0.13 eV too high (12%). On SiC those of a C adatom over a second-layer C, which may not be the measured centre, were 2.01 eV too high (62%). Against 46 measured levels of main-group defects in bulk crystals, placed in the middle of such stacks' channels, HSE06 gave a value for 43, and was 0.13 eV off on average (7% of the gap). That missed our marks, but beat predicting no change between like cases. Against 24 measured levels of transition metals placed likewise, HSE06 was 0.18 eV off on average (13% of the gap). That passed our check. Against 9 measured levels in insulators, which are less surely assigned, HSE06 gave a value for 7, and was 0.54 eV off on average (8% of the insulator's calculated gap), mostly too low. That missed our marks, but beat predicting no change between like cases. Against 36 measured valence offsets at insulators, HSE06 was 0.73 eV off on average (36% of their size), mostly too low. That missed our marks, but beat predicting no change between like cases. HSE06's isotropic hyperfine couplings were a median of 22% from 9 measured ones. That missed our marks, but beat predicting no change between like cases. This stack's HSE06 barrier for holes from amorphous InGaZnO₄ into amorphous SiO₂, as a mean over its interfaces, is 0.81 eV (51%) under one laboratory's measurement. A 4×4 k-mesh moved r²SCAN's formation energies of seven defects by up to 0.03 eV (about 1%) in a stack on Si that is 12 Å wide, and a Si vacancy's by 0.18 eV (about 5%) in one of 11 Å. The search for forms had one round unless the method says two, and it can miss a lower one, above all in a glass. After one round, a harder search put some charge over 0.1 eV lower in r²SCAN in 18 of 70 random defects, by 0.55 eV on average (19% of those formation energies) and up to 1.3. After two, a third round did so in 8 of 50 others, by 0.47 eV on average (23% of those formation energies) and up to 1.0. A state with fewer than two unpaired electrons had our DFT code's light search for lower electronic states, and its standard one lowered none of 180 such states. In 139 defects, VASP's r²SCAN levels on the same structures differed by 0.02 eV on average (0.8% of the first layer's HSE06 gap).", "notes": ["In HSE06 these atoms have left their sites in the clean stack, by up to 1.7 Å: in charge −2, O239. The energies and levels of such a charge include that rearrangement.", "In charge −1 the atoms ended in different forms in HSE06 and r²SCAN, so part of their difference is one of structure.", "In HSE06's charge −2 the stack has rebonded well beyond the defect, and an atom over 5 Å away has moved by over 1 Å. Its energy and levels include that rearrangement.", "In HSE06's charge 0 the stack's own anions have bonded to each other (O84–O139), which takes two holes. A level that makes such a bond may be the stack's own, and the search reaches it beside only some defects.", "The defect may have further levels in its own layer's wider gap, since a charge whose orbital lies in the bands of amorphous InGaZnO₄ can't be kept on it here."], "conventions": "Edges, levels and orbitals count from each functional's own valence edge of amorphous InGaZnO₄, where that layer comes nearest to the defect. A formation energy has the Fermi level there, and exchanges atoms with hcp Zn and Si. A solid element has its r²SCAN structure, a dense k-mesh, and no spin unless it's Cr, Mn, Fe, Co or Ni. A hybrid's energy for a metal is a doubtful zero, as the program often warned there of an unstable state, and its search lowered Co and Ni by 0.1 to 0.3 eV an atom. Atoms keep their numbers in the clean stack. The near atoms' places count from the defect's centre, with z across the layers. Each is at its periodic image nearest that, so a bond may cross the cell's edge. An IAO charge is an atom's charge in our DFT code's intrinsic atomic orbitals. A distortion includes any shift of whole layers against each other, which so small a cell can exaggerate.", "the_site_in_the_clean_stack_in_HSE06": {"atoms": [{"atom": "Si142", "bonds_angstrom": ["O 1.598", "O 1.604", "O 1.614", "O 1.622"], "bond_angles_degrees": [105.3, 109.2, 109.2, 109.8, 110.0, 113.2], "iao_charge": 1.84}]}, "band_edges_eV": {"HSE06": {"amorphous InGaZnO₄": {"valence": 0.0, "conduction": 2.62}, "amorphous SiO₂": {"valence": -0.78, "conduction": 6.69}}, "HISS": {"amorphous InGaZnO₄": {"valence": 0.0, "conduction": 3.55}, "amorphous SiO₂": {"valence": -0.92, "conduction": 7.62}}, "TASK": {"amorphous InGaZnO₄": {"valence": 0.0, "conduction": 2.47}, "amorphous SiO₂": {"valence": -0.98, "conduction": 7.51}}, "r²SCAN": {"amorphous InGaZnO₄": {"valence": 0.0, "conduction": 1.51}, "amorphous SiO₂": {"valence": -0.77, "conduction": 5.59}}}, "lowest held charges as the Fermi level rises through the gap of amorphous InGaZnO₄": {"HSE06": ["0", "−2"], "HISS": ["0", "−2"], "TASK": ["0", "−1", "−2"], "r²SCAN": ["0", "−1", "−2"]}, "charge_transition_levels": [{"charges": "0/−1", "eV": {"HSE06": 2.05, "HISS": 2.69, "TASK": 0.71, "r²SCAN": 0.85}, "against amorphous InGaZnO₄": {"in the gap": ["HSE06", "HISS", "TASK", "r²SCAN"]}, "in_HSE06": {"both_charges_can_be_the_lowest": false, "mass_weighted_distortion_angstrom_root_u": 7.4, "note": "The two charges differ in their bonds, so the distortion and any relaxation energy include that rebonding, which may have a barrier.", "from the edges of amorphous InGaZnO₄, eV": {"over_valence": 2.05, "under_conduction": 0.57}, "from the edges of amorphous SiO₂, eV": {"over_valence": 2.84, "under_conduction": 4.64}, "at the fixed atoms of charge −1": {"vertical_level_eV": 0.38, "relaxation_energy_eV": 1.67}, "eV in a cell of twice the area": 2.16}}, {"charges": "0/−2", "eV": {"HSE06": 2.03, "HISS": 2.56, "TASK": 0.78, "r²SCAN": 1.07}, "against amorphous InGaZnO₄": {"in the gap": ["HSE06", "HISS", "TASK", "r²SCAN"]}, "in_HSE06": {"both_charges_can_be_the_lowest": true, "mass_weighted_distortion_angstrom_root_u": 26.2, "note": "The two charges differ in their bonds, so the distortion and any relaxation energy include that rebonding, which may have a barrier.", "from the edges of amorphous InGaZnO₄, eV": {"over_valence": 2.03, "under_conduction": 0.6}, "from the edges of amorphous SiO₂, eV": {"over_valence": 2.81, "under_conduction": 4.66}, "eV in a cell of twice the area": 2.12}}, {"charges": "−1/−2", "eV": {"HSE06": 2.0, "HISS": 2.42, "TASK": 0.86, "r²SCAN": 1.29}, "against amorphous InGaZnO₄": {"in the gap": ["HSE06", "HISS", "TASK", "r²SCAN"]}, "in_HSE06": {"both_charges_can_be_the_lowest": false, "mass_weighted_distortion_angstrom_root_u": 23.9, "note": "The two charges differ in their bonds, so the distortion and any relaxation energy include that rebonding, which may have a barrier.", "from the edges of amorphous InGaZnO₄, eV": {"over_valence": 2.0, "under_conduction": 0.62}, "from the edges of amorphous SiO₂, eV": {"over_valence": 2.79, "under_conduction": 4.69}, "at the fixed atoms of charge −2": {"vertical_level_eV": 0.68, "relaxation_energy_eV": 1.32}, "eV in a cell of twice the area": 2.07}}], "U = E(q+1) + E(q−1) − 2E(q), in eV, by q": {"−1": {"HSE06": -0.05, "HISS": -0.28, "TASK": 0.14, "r²SCAN": 0.44}}, "charge_states": [{"charge": "0", "formation_energy_eV": {"HSE06": 8.86, "HISS": 9.3, "r²SCAN": 8.98}, "in_HSE06": {"net_spin_moment_mu_B": 0, "atoms": [{"atom": "Zn246", "bonds_angstrom": {"O238": 1.75, "O110": 1.78, "O84": 2.133}, "bond_angles_degrees": [93.8, 114.1, 150.0], "iao_charge": 1.5}], "new_bonds_angstrom": {"O84–O139": 1.43, "O84–Zn246": 2.13, "O110–Zn246": 1.78, "O238–Zn246": 1.75}, "largest_move_of_a_host_atom_angstrom": {"within 5 Å": 0.98, "beyond": 0.4}, "included_correction_for_periodic_images_eV": 0.0, "near_atoms_angstrom": {"Zn246": [0.0, 0.0, 0.0], "O238": [0.77, -0.24, -1.55], "O110": [0.03, -0.14, 1.77], "O84": [-1.49, 1.52, 0.0], "O139": [-0.52, 2.57, 0.04], "Si163": [1.29, -0.79, 2.47], "Si171": [0.19, -0.72, -2.94], "O186": [2.7, -0.25, 1.8], "O182": [-1.0, -1.82, -2.79], "O235": [1.24, -2.4, 2.31], "Si173": [-3.08, 1.78, 0.52], "Si145": [-0.13, 3.4, 1.45], "O190": [-0.5, 0.51, -3.71], "O120": [-0.63, 2.56, 2.73], "O101": [-0.33, 2.87, -2.72], "O96": [-3.93, 0.58, -0.09], "O183": [-0.49, -4.04, -0.35]}}, "change of HSE06's formation energy in a cell of twice the area, eV": -0.09, "higher_forms_without_the_electronic_search": {"HSE06": [{"eV_higher": 0.99, "net_spin_moment_mu_B": 2, "new_bonds_angstrom": {"O84–Zn246": 1.92, "O110–Zn246": 1.82, "O139–Zn246": 1.92, "O238–Zn246": 1.91}}], "r²SCAN": [{"eV_higher": 0.27, "net_spin_moment_mu_B": 2, "new_bonds_angstrom": {"O84–Zn246": 1.94, "O110–Zn246": 1.86, "O139–Zn246": 1.89, "O238–Zn246": 1.82}}, {"eV_higher": 0.61, "net_spin_moment_mu_B": 0, "new_bonds_angstrom": {"O84–Zn246": 1.85, "O110–Zn246": 1.85, "O139–Zn246": 1.83, "O238–Zn246": 1.81}}, {"eV_higher": 0.78, "net_spin_moment_mu_B": 0, "new_bonds_angstrom": {"O84–O110": 1.52, "O84–Zn246": 1.83, "O110–Zn246": 2.09, "O139–Si173": 1.67, "O238–Zn246": 1.75}, "broken_bonds_angstrom": {"O84–Si173": 3.22}}, {"eV_higher": 1.23, "net_spin_moment_mu_B": 0, "new_bonds_angstrom": {"In34–O239": 2.35, "O84–Zn246": 1.82, "O101–Zn246": 2.16, "O110–O238": 1.49, "O139–Zn246": 1.84, "O238–Zn246": 2.13}, "broken_bonds_angstrom": {"In34–O103": 2.82}}]}}, {"charge": "−1", "formation_energy_eV": {"HSE06": 10.91, "HISS": 12.0, "r²SCAN": 9.83}, "in_HSE06": {"net_spin_moment_mu_B": 1, "atoms": [{"atom": "Zn246", "bonds_angstrom": {"O238": 1.823, "O110": 1.866, "O84": 1.966, "O139": 2.013}, "bond_angles_degrees": [66.2, 105.3, 109.9, 120.1, 120.4, 121.8], "iao_charge": 1.54}, {"atom": "O139", "bonds_angstrom": {"Si145": 1.606, "Zn246": 2.013}, "bond_angles_degrees": [127.0], "iao_charge": -0.79, "iao_charge_in_the_clean_stack": -0.92}, {"atom": "O84", "bonds_angstrom": {"Si173": 1.599, "Zn246": 1.966}, "bond_angles_degrees": [134.1], "iao_charge": -0.85, "iao_charge_in_the_clean_stack": -0.93}], "new_bonds_angstrom": {"O84–Zn246": 1.97, "O110–Zn246": 1.87, "O139–Zn246": 2.01, "O238–Zn246": 1.82}, "largest_move_of_a_host_atom_angstrom": {"within 5 Å": 0.65, "beyond": 0.32}, "hirshfeld_spins": {"O139": 0.49, "O84": 0.42}, "hyperfine_couplings_MHz": [{"atom": "O139", "isotope": "O-17", "isotropic": -82.9, "principal_values": [-254.4, 2.3, 3.5]}, {"atom": "O84", "isotope": "O-17", "isotropic": -92.2, "principal_values": [-239.7, -18.8, -18.0]}, {"atom": "O239", "isotope": "O-17", "isotropic": -15.0, "principal_values": [-23.1, -11.0, -10.8]}, {"atom": "Si145", "isotope": "Si-29", "isotropic": 19.7, "principal_values": [16.0, 21.1, 21.9]}], "localised_orbitals": [{"eV": 0.95, "spin": "up", "filling": 1.0, "share_on_the_near_atoms": 0.92, "largest_shares": {"O238": 0.49, "O110": 0.15, "Zn246": 0.11}}, {"eV": 0.97, "spin": "down", "filling": 1.0, "share_on_the_near_atoms": 0.91, "largest_shares": {"O238": 0.45, "O110": 0.18, "Zn246": 0.11}}, {"eV": 1.03, "spin": "up", "filling": 1.0, "share_on_the_near_atoms": 0.92, "largest_shares": {"O238": 0.47, "O110": 0.23, "Zn246": 0.1}}, {"eV": 1.05, "spin": "down", "filling": 1.0, "share_on_the_near_atoms": 0.93, "largest_shares": {"O238": 0.48, "O110": 0.18, "Zn246": 0.1}}, {"eV": 3.65, "spin": "down", "filling": 0.0, "share_on_the_near_atoms": 0.94, "largest_shares": {"O139": 0.46, "O84": 0.39}}], "included_correction_for_periodic_images_eV": 0.12, "near_atoms_angstrom": {"Zn246": [-0.11, 0.51, -0.04], "O238": [0.73, -0.39, -1.4], "O110": [-0.07, -0.12, 1.72], "O84": [-1.8, 1.45, -0.38], "O139": [0.03, 2.51, 0.1], "Si163": [1.17, -0.75, 2.41], "Si171": [0.16, -0.76, -2.81], "O186": [2.62, -0.16, 1.88], "O235": [1.21, -2.36, 2.24], "O182": [-1.04, -1.87, -2.78], "Si173": [-3.14, 1.67, 0.46], "O190": [-0.51, 0.48, -3.61], "Si145": [0.03, 3.39, 1.44], "O120": [-0.52, 2.56, 2.75], "O101": [-0.4, 2.87, -2.73], "O96": [-4.15, 0.5, 0.01], "O183": [-0.54, -4.14, -0.4]}}, "change of HSE06's formation energy in a cell of twice the area, eV": 0.02, "higher_forms_without_the_electronic_search": {"HSE06": [{"eV_higher": 0.31, "net_spin_moment_mu_B": 1, "new_bonds_angstrom": {"In21–O134": 2.45, "In23–O199": 2.36, "In34–O239": 2.02, "O84–Si145": 1.67, "O110–Zn246": 2.26, "O139–Zn246": 1.81, "O238–Zn246": 1.76}, "broken_bonds_angstrom": {"Ga7–O68": 2.65, "In34–O185": 2.89, "In34–O199": 3.43, "Zn60–O62": 2.96, "Si145–O239": 3.26}}], "r²SCAN": [{"eV_higher": 0.03, "net_spin_moment_mu_B": 1, "new_bonds_angstrom": {"O84–Zn246": 1.96, "O110–Zn246": 1.88, "O139–Zn246": 1.97, "O238–Zn246": 1.83}}, {"eV_higher": 0.28, "net_spin_moment_mu_B": 1, "new_bonds_angstrom": {"In21–O134": 2.39, "In23–O199": 2.34, "In34–O239": 2.03, "O84–Si145": 1.67, "O110–Zn246": 1.88, "O139–Zn246": 1.84, "O238–Zn246": 1.76}, "broken_bonds_angstrom": {"Ga7–O68": 2.62, "In34–O185": 2.89, "In34–O199": 3.44, "Zn60–O62": 2.88, "Si145–O239": 3.24}}]}}, {"charge": "−2", "formation_energy_eV": {"HSE06": 12.92, "HISS": 14.42, "r²SCAN": 11.12}, "in_HSE06": {"net_spin_moment_mu_B": 0, "atoms": [{"atom": "Zn246", "bonds_angstrom": {"O238": 1.803, "O139": 1.888, "O110": 1.909}, "bond_angles_degrees": [102.2, 113.1, 144.5], "iao_charge": 1.52}, {"atom": "Ga7", "bonds_angstrom": {"O214": 1.838, "O189": 1.843, "O208": 1.878, "O69": 1.916}, "bond_angles_degrees": [96.3, 102.0, 105.6, 107.5, 110.8, 130.4], "iao_charge": 1.09, "iao_charge_in_the_clean_stack": 1.09}, {"atom": "O68", "bonds_angstrom": {"Zn60": 1.999, "In40": 2.04, "In38": 2.072}, "bond_angles_degrees": [94.4, 98.5, 118.4], "iao_charge": -0.96, "iao_charge_in_the_clean_stack": -0.93}, {"atom": "In34", "bonds_angstrom": {"O210": 2.01, "O239": 2.012, "O180": 2.185, "O92": 2.217, "O103": 2.414}, "iao_charge": 1.3, "iao_charge_in_the_clean_stack": 1.3}, {"atom": "O185", "bonds_angstrom": {"Si156": 1.68, "Ga8": 1.867}, "bond_angles_degrees": [136.8], "iao_charge": -0.88, "iao_charge_in_the_clean_stack": -0.86}, {"atom": "O199", "bonds_angstrom": {"Si158": 1.637, "In21": 2.098, "In23": 2.322}, "bond_angles_degrees": [89.5, 121.2, 139.3], "iao_charge": -0.91, "iao_charge_in_the_clean_stack": -0.89}, {"atom": "Zn60", "bonds_angstrom": {"O106": 1.92, "O88": 1.982, "O68": 1.999, "O98": 2.041}, "bond_angles_degrees": [86.2, 88.9, 108.6, 112.4, 116.2, 140.8], "iao_charge": 1.49, "iao_charge_in_the_clean_stack": 1.5}, {"atom": "O62", "bonds_angstrom": {"Ga16": 1.799, "Zn54": 1.942, "Zn45": 1.979}, "bond_angles_degrees": [102.6, 109.6, 135.9], "iao_charge": -1.11, "iao_charge_in_the_clean_stack": -1.12}], "new_bonds_angstrom": {"In21–O134": 2.46, "In23–O199": 2.32, "In34–O239": 2.01, "O84–Si145": 1.67, "O110–Zn246": 1.91, "O139–Zn246": 1.89, "O238–Zn246": 1.8}, "broken_bonds_angstrom": {"Ga7–O68": 2.64, "In34–O185": 2.92, "In34–O199": 3.44, "Zn60–O62": 3.0, "Si145–O239": 3.29}, "largest_move_of_a_host_atom_angstrom": {"within 5 Å": 1.69, "beyond": 1.42}, "localised_orbitals": [{"eV": 1.43, "spin": "both", "filling": 1.0, "share_on_the_near_atoms": 0.92, "largest_shares": {"O110": 0.61}}, {"eV": 1.61, "spin": "both", "filling": 1.0, "share_on_the_near_atoms": 0.96, "largest_shares": {"O110": 0.38, "O139": 0.26, "Zn246": 0.13, "O238": 0.1}}], "included_correction_for_periodic_images_eV": 0.28, "near_atoms_angstrom": {"Zn246": [0.6, 0.97, -0.09], "O110": [0.01, 0.07, 1.49], "O238": [0.78, -0.13, -1.5], "Si163": [1.2, -0.58, 2.26], "O84": [-1.67, 2.26, 0.2], "O139": [0.86, 2.73, 0.53], "Si171": [0.17, -0.65, -2.84], "O235": [1.29, -2.15, 1.93], "O186": [2.66, 0.09, 1.84], "Si145": [-0.55, 3.06, 1.15], "O182": [-1.01, -1.78, -2.75], "O120": [-0.87, 2.49, 2.67], "O190": [-0.56, 0.54, -3.68], "Si173": [-3.21, 1.93, 0.53], "O96": [-3.87, 0.68, -0.25], "O101": [-0.36, 2.89, -2.72], "O183": [-0.59, -4.16, -0.38], "O239": [1.75, 3.74, 3.41], "O210": [1.02, -4.38, 3.22], "Si158": [3.34, 3.64, 3.32], "O180": [-0.75, 3.96, 5.41], "In34": [0.89, 5.14, 4.58], "O103": [-0.2, -4.03, 5.71], "O199": [3.89, 3.48, 4.85], "In21": [4.0, 1.59, 5.77], "Ga8": [1.41, -3.22, 6.29], "O185": [2.92, -4.24, 5.9], "O92": [1.57, 4.32, 6.52], "Si156": [4.59, -3.99, 5.88], "In23": [3.61, 4.45, 6.94], "O88": [2.09, 2.29, 9.39], "O98": [3.3, 5.37, 8.89], "Zn60": [2.0, 4.19, 9.94], "O106": [0.26, 5.01, 9.88], "In40": [3.47, 1.83, 10.96], "O68": [3.51, 3.86, 11.2], "In38": [4.98, 4.94, 10.21], "Zn45": [0.32, -4.92, 11.61], "Zn54": [0.85, 3.47, -12.24], "O208": [-4.52, 2.96, -11.86], "O189": [-4.79, 3.87, 11.73], "O62": [1.31, 4.84, 12.78], "O69": [4.52, 1.68, 12.88], "Ga16": [2.64, -5.28, -12.72], "O214": [4.33, 4.95, -12.48], "Ga7": [5.18, 3.45, -13.12]}}, "change of HSE06's formation energy in a cell of twice the area, eV": 0.09, "higher_forms_without_the_electronic_search": {"r²SCAN": [{"eV_higher": 0.41, "net_spin_moment_mu_B": 0, "new_bonds_angstrom": {"In34–O239": 2.39, "O84–Zn246": 1.92, "O110–Zn246": 1.95, "O139–Zn246": 1.97, "O238–Zn246": 1.87}, "broken_bonds_angstrom": {"In34–O103": 2.78}}]}}], "to_add_to_HSE06's_formation_energies_eV": {"with Si from amorphous SiO₂ that is in equilibrium with the element O": -8.58}, "charges_tried_and_not_held": {"r²SCAN": {"+4": "a hole lay in the stack's own filled states, wholly or in part", "+2": "a hole lay in the stack's own filled states, wholly or in part", "+1": "the charge or a change of bonds went elsewhere in the stack"}}, "agreement_of_the_functionals": {"formation_energies_of_one_sign": "3 of 3"}, "run_times": ["r²SCAN relaxation in our DFT code, 22 runs (245 atoms): 102 to 1,696 s each on 16 vCPUs (AMD EPYC, AMD EPYC 9755, Intel Xeon).", "search of the defect's forms with the learned potential PET-MAD, 2 runs (245 atoms): 298 to 464 s each on 16 vCPUs (AMD EPYC).", "r²SCAN single point with a search for lower states in our DFT code, 4 runs (245 atoms): 126 to 532 s each on 16 vCPUs (AMD EPYC, Intel Xeon).", "r²SCAN rough single points on the proposed forms in our DFT code, 4 runs (245 atoms): 91 to 148 s each on 16 vCPUs (AMD EPYC, Intel Xeon).", "relaxations with a learned potential, and not DFT, 6 runs (245 atoms): 5 to 27 s each on one shared H100.", "r²SCAN relaxation in our DFT code, 17 runs (245 atoms): 14 to 33 s each on one H100.", "HSE06 relaxation in our DFT code (245 atoms): 22 s on one H200.", "HSE06 single point with a search for lower states in our DFT code (245 atoms): 39 s on one H200.", "HSE06 relaxation in our DFT code, 10 runs (245 to 490 atoms): 19 to 100 s each on one H100.", "HSE06 single point with a search for lower states in our DFT code, 6 runs (245 atoms): 37 to 242 s each on one H100.", "HISS single point with a search for lower states in our DFT code, 3 runs (245 atoms): 50 to 60 s each on one H100.", "HISS single point with a search for lower states in our DFT code (245 atoms): 61 s on one H200.", "TASK single point with a search for lower states in our DFT code, 3 runs (245 atoms): 13 to 14 s each on one H100.", "TASK single point with a search for lower states in our DFT code (245 atoms): 119 s on 16 vCPUs (AMD EPYC)."]}